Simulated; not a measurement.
{"material": "amorphous SiO₂/largely crystalline HfO₂ with an oxide layer of 50% Cs and 50% Sc", "family": "dipole layers between amorphous silica and largely crystalline hafnia", "design": {"dopant": "Cs", "codopant": "Sc", "share": 50}, "added_cations_1e14_per_cm2": {"Cs": 3.63, "Sc": 3.63}, "method": "Learned potentials made this structure. NEP89 quenched the two films, and PET-MAD relaxed them, and then, with every mass set to 25 u, melted the middle of the stack at 5000 K, held it at 3200 K for 4.5 ps, cooled it to 1400 K in 9 ps and then to 100 K, and relaxed it. r²SCAN at 500 eV (PAW, Γ point, dipole correction) then relaxed it for up to 12 steps, towards 0.12 eV/Å. Atoms tagged 0 stayed where the potentials put them, and those tagged 2 moved as one body. The undoped stacks' and crystalline oxides' values were calculated beforehand in the DFT code, with the same PAW files. A threshold shift is the vacuum step of a blank, which is the same stack with a layer of HfO₂, less this stack's.", "check_against_measurements": "This method missed its check: for six elements, differences between mean shifts were 0.32 V off, where 0.25 was allowed and predicting no change gives 0.44. That supports a large change's direction, and not its size. The other quantities are unchecked. No measured shift was compared for Cs. Measured with Sc alone, in other stacks: −0.05 V for a whole film of its oxide, with fixed charge taken out (Adachi et al., ECS Transactions 11(4), 157, 2007).", "limits": "There is no silicon channel, gate metal or fixed charge, and the layer was put at the interface by hand. The potentials have no explicit long-range electrostatics. PET-MAD's energies favour large dipoles more than r²SCAN's do, so it probably exaggerates differences between layers. The slab's free faces can set its gap. The melt's height is fixed by an assumed volume for each oxide, which the added thickness mostly repeats.", "note": "This is one small glass. Its step scatters from glass to glass by 0.6 to 1.2 V, depending on the layer, so only the mean of many is a prediction. A state's shares are as the DFT code divides it among the atoms, and another division would give other shares.", "zero_of_the_shifts": "The blank only adds HfO₂ to HfO₂, which should shift nothing, yet its vacuum step lies 0.26 ± 0.05 V from that of the stack with no layer, for an unknown cause. So the zero of these shifts is unsure by about that much, and those from the blank were mostly more negative than the measured ones.", "threshold_shift_of_all_cells_V": {"mean": -1.004, "standard_error": 0.094, "cells": 127, "mean_from_the_stack_with_no_layer": -0.738}, "r2SCAN": {"vacuum_step_hafnia_less_silica_eV": 0.461, "slab_gap_eV": 3.645, "highest_filled_state_shares": {"O": 0.95, "Si": 0.0, "Hf": 0.05, "Cs": 0.0, "Sc": 0.0}, "lowest_empty_state_shares": {"O": 0.68, "Si": 0.21, "Hf": 0.01, "Cs": 0.07, "Sc": 0.03}, "threshold_shift_V": -2.054, "largest_force_left_eV_per_angstrom": 0.374, "dopants": {"Cs": {"effective_coordination_number": 4.91, "oxygen_bond_angstrom": 3.061, "share_of_its_oxygens_on_Si": 0.28, "share_of_its_oxygens_on_Hf": 0.67}, "Sc": {"effective_coordination_number": 4.4, "oxygen_bond_angstrom": 2.022, "share_of_its_oxygens_on_Si": 0.17, "share_of_its_oxygens_on_Hf": 0.67}}, "Si_O_Si_bridges": 48, "oxygens_on_one_Si": 1, "O_O_bonds": 0}, "structure_from_the_learned_potentials": {"cell_angstrom": [10.5, 10.5, 30.0], "elements": "O O O Si O O Si O O Si Si Si O O Si Si O Si O Si O Si Si Si O O Si O Si O O O Si Si O O Si O O Si O O Si O O O O O O O O O O Si O Si Si O O Si O O O O O O O O Si O O O O O O O Hf Hf Hf Hf Hf Hf O Hf O Hf O O O O Hf O Hf O O O Hf O O Hf O O O O O O Hf Hf O O O O Hf Hf O O O O O O O O O O Hf O O O O O Hf Hf Hf Hf O Hf O Hf O O O O O Hf O O Cs O Cs O Sc Sc Cs O O O Cs Sc O Sc", "tags": "1001000010000011101111011111001000101000010000101111001100011000011101012112222121111112122211222211221111112121212121112122212122112222121212211111111111111111", "positions_angstrom": [[1.279, 10.251, 12.965], [1.394, 6.51, 7.663], [8.62, 4.161, 5.406], [0.495, 6.658, 11.336], [8.257, 10.079, 8.945], [5.277, 7.773, 5.877], [3.845, 8.242, 6.445], [9.301, 0.424, 6.844], [4.956, 8.347, 10.408], [4.896, 7.31, 9.156], [1.675, 0.043, 9.031], [8.517, 4.153, 8.533], [9.757, 8.275, 7.577], [2.667, 0.768, 7.994], [8.344, 10.023, 10.577], [7.012, 2.332, 11.294], [5.665, 2.376, 12.235], [6.628, 7.547, 6.731], [4.312, 5.939, 9.864], [2.572, 0.073, 12.099], [4.044, 2.17, 10.143], [7.531, 7.796, 12.261], [4.367, 3.67, 6.448], [4.685, 8.256, 12.006], [9.744, 9.957, 11.397], [9.945, 5.49, 11.834], [8.439, 5.023, 11.451], [0.622, 7.869, 12.415], [2.022, 5.938, 6.28], [6.277, 7.185, 8.298], [7.591, 8.61, 10.866], [3.202, 4.806, 6.314], [3.911, 0.792, 6.983], [8.727, 9.536, 7.495], [6.514, 2.678, 9.776], [3.847, 7.892, 8.049], [10.252, 9.295, 12.859], [3.892, 2.138, 6.025], [4.679, 3.568, 8.038], [0.535, 7.675, 8.383], [0.061, 2.708, 6.574], [8.022, 3.487, 11.884], [7.195, 4.681, 6.076], [7.486, 8.92, 6.663], [1.434, 8.998, 8.627], [0.747, 5.16, 5.563], [8.773, 8.219, 13.152], [3.81, 9.864, 6.203], [0.046, 7.164, 9.856], [7.6, 0.835, 11.227], [6.06, 8.22, 12.895], [3.157, 1.574, 12.507], [7.202, 4.192, 7.614], [10.064, 4.243, 6.225], [7.434, 6.158, 12.063], [3.497, 5.668, 11.263], [5.148, 2.332, 8.966], [7.341, 6.294, 6.015], [0.371, 0.977, 8.83], [4.13, 2.589, 11.699], [2.266, 0.051, 10.521], [2.702, 7.331, 5.691], [9.688, 4.899, 7.676], [8.979, 2.593, 8.65], [5.714, 4.137, 5.598], [1.915, 5.891, 11.132], [3.768, 4.174, 11.858], [8.288, 5.005, 9.855], [9.943, 1.676, 7.698], [4.017, 6.791, 12.339], [5.21, 1.019, 7.979], [3.764, 9.492, 12.466], [9.992, 0.827, 24.594], [6.525, 1.822, 20.484], [9.961, 1.83, 20.592], [1.243, 3.22, 22.579], [2.995, 4.638, 23.06], [1.242, 1.975, 24.166], [8.248, 7.22, 24.17], [10.001, 5.69, 19.266], [6.495, 4.639, 23.059], [8.234, 2.931, 20.475], [2.96, 9.585, 21.006], [8.235, 8.288, 20.391], [4.777, 6.819, 18.741], [2.961, 0.401, 19.487], [3.019, 7.076, 20.599], [8.254, 8.469, 22.587], [1.364, 1.59, 18.923], [1.244, 5.748, 22.779], [9.995, 9.884, 23.072], [1.246, 8.469, 22.586], [1.254, 2.979, 20.498], [4.572, 9.56, 19.009], [9.998, 8.516, 24.549], [2.994, 8.518, 24.542], [8.244, 1.973, 24.164], [2.992, 3.27, 24.535], [4.746, 4.311, 18.946], [6.466, 5.589, 19.086], [9.993, 3.269, 24.54], [4.743, 0.499, 22.776], [1.201, 6.818, 18.866], [10.017, 9.628, 20.846], [6.465, 9.585, 20.862], [2.984, 4.369, 20.849], [4.765, 8.135, 20.448], [3.056, 5.622, 19.056], [4.746, 5.752, 22.771], [4.548, 1.584, 18.909], [6.492, 3.269, 24.53], [2.982, 1.833, 20.896], [2.992, 9.886, 23.069], [6.222, 0.287, 19.113], [2.999, 6.075, 24.588], [6.474, 4.35, 20.882], [8.246, 0.496, 22.78], [1.353, 2.557, 15.723], [1.241, 4.259, 18.931], [8.294, 4.378, 19.096], [2.994, 0.829, 24.591], [9.974, 7.122, 20.731], [1.242, 0.497, 22.782], [4.741, 3.226, 22.576], [6.493, 9.887, 23.068], [8.369, 1.917, 18.474], [6.496, 6.076, 24.587], [6.519, 7.081, 20.59], [8.25, 3.22, 22.578], [8.246, 5.749, 22.776], [10.156, 0.36, 19.143], [4.734, 3.006, 20.46], [4.742, 1.975, 24.16], [4.747, 7.222, 24.166], [9.994, 6.074, 24.592], [9.995, 4.635, 23.064], [10.058, 4.384, 20.919], [1.246, 7.221, 24.171], [10.145, 0.204, 17.02], [6.497, 8.518, 24.54], [1.341, 9.574, 18.979], [4.745, 8.474, 22.584], [6.491, 0.829, 24.589], [1.251, 8.172, 20.47], [9.899, 10.004, 14.33], [8.728, 2.256, 15.729], [4.53, 2.444, 16.02], [9.941, 5.036, 17.084], [1.622, 8.423, 16.294], [6.814, 5.014, 17.081], [8.355, 3.809, 17.119], [8.183, 0.723, 16.892], [8.383, 7.729, 16.068], [8.229, 9.805, 18.901], [2.77, 5.328, 17.017], [8.315, 6.899, 18.834], [4.883, 6.436, 15.432], [1.24, 4.123, 16.895], [6.326, 0.288, 17.104], [10.478, 1.252, 15.267]]}, "structure_after_r2SCAN": {"cell_angstrom": [10.5, 10.5, 30.0], "elements": "O O O Si O O Si O O Si Si Si O O Si Si O Si O Si O Si Si Si O O Si O Si O O O Si Si O O Si O O Si O O Si O O O O O O O O O O Si O Si Si O O Si O O O O O O O O Si O O O O O O O Hf Hf Hf Hf Hf Hf O Hf O Hf O O O O Hf O Hf O O O Hf O O Hf O O O O O O Hf Hf O O O O Hf Hf O O O O O O O O O O Hf O O O O O Hf Hf Hf Hf O Hf O Hf O O O O O Hf O O Cs O Cs O Sc Sc Cs O O O Cs Sc O Sc", "tags": "1001000010000011101111011111001000101000010000101111001100011000011101012112222121111112122211222211221111112121212121112122212122112222121212211111111111111111", "positions_angstrom": [[1.276, 10.239, 12.942], [1.394, 6.51, 7.663], [8.62, 4.161, 5.406], [0.493, 6.539, 11.272], [8.257, 10.079, 8.945], [5.277, 7.773, 5.877], [3.845, 8.242, 6.445], [9.301, 0.424, 6.844], [4.907, 8.359, 10.393], [4.896, 7.31, 9.156], [1.675, 0.043, 9.031], [8.517, 4.153, 8.533], [9.757, 8.275, 7.577], [2.667, 0.768, 7.994], [8.319, 9.942, 10.569], [7.01, 2.255, 11.28], [5.665, 2.322, 12.212], [6.628, 7.547, 6.731], [4.321, 5.93, 9.846], [2.578, 0.076, 12.084], [4.04, 2.186, 10.127], [7.44, 7.676, 12.153], [4.367, 3.67, 6.448], [4.632, 8.238, 11.99], [9.72, 9.805, 11.38], [9.908, 5.422, 11.811], [8.402, 4.95, 11.433], [0.67, 7.741, 12.349], [2.022, 5.938, 6.28], [6.277, 7.185, 8.298], [7.525, 8.536, 10.785], [3.202, 4.806, 6.314], [3.911, 0.792, 6.983], [8.727, 9.536, 7.495], [6.53, 2.628, 9.764], [3.847, 7.892, 8.049], [10.173, 9.021, 12.798], [3.892, 2.138, 6.025], [4.679, 3.568, 8.038], [0.535, 7.675, 8.383], [0.061, 2.708, 6.574], [8.024, 3.413, 11.851], [7.195, 4.681, 6.076], [7.486, 8.92, 6.663], [1.434, 8.998, 8.627], [0.747, 5.16, 5.563], [8.754, 7.971, 12.962], [3.81, 9.864, 6.203], [0.029, 7.102, 9.821], [7.592, 0.754, 11.238], [6.025, 8.156, 12.832], [3.131, 1.577, 12.447], [7.202, 4.192, 7.614], [10.064, 4.243, 6.225], [7.324, 6.037, 12.001], [3.485, 5.634, 11.229], [5.148, 2.332, 8.966], [7.341, 6.294, 6.015], [0.371, 0.977, 8.83], [4.132, 2.581, 11.691], [2.266, 0.02, 10.511], [2.702, 7.331, 5.691], [9.688, 4.899, 7.676], [8.979, 2.593, 8.65], [5.714, 4.137, 5.598], [1.893, 5.751, 11.05], [3.814, 4.17, 11.852], [8.266, 4.996, 9.842], [9.943, 1.676, 7.698], [3.913, 6.798, 12.293], [5.21, 1.019, 7.979], [3.764, 9.502, 12.464], [10.973, -0.131, 24.099], [7.47, 0.855, 20.087], [10.892, 0.9, 19.997], [2.224, 2.262, 22.084], [3.976, 3.68, 22.565], [2.223, 1.017, 23.671], [9.229, 6.262, 23.674], [10.968, 4.747, 18.827], [7.475, 3.681, 22.564], [9.154, 1.955, 19.983], [3.954, 8.637, 20.499], [9.217, 7.358, 19.919], [5.765, 5.9, 18.275], [3.984, -0.534, 18.996], [4.003, 6.145, 20.111], [9.235, 7.511, 22.092], [2.38, 0.638, 18.464], [2.225, 4.79, 22.284], [10.976, 8.926, 22.577], [2.227, 7.511, 22.091], [2.237, 2.033, 19.995], [5.594, 8.644, 18.493], [10.979, 7.558, 24.054], [3.975, 7.56, 24.047], [9.225, 1.015, 23.669], [3.973, 2.312, 24.04], [5.707, 3.384, 18.467], [7.436, 4.673, 18.666], [10.974, 2.311, 24.045], [5.724, -0.459, 22.281], [2.158, 5.884, 18.4], [11.019, 8.681, 20.363], [7.469, 8.656, 20.336], [3.942, 3.42, 20.362], [5.753, 7.237, 19.947], [4.038, 4.704, 18.618], [5.726, 4.794, 22.276], [5.576, 0.657, 18.406], [7.472, 2.311, 24.035], [3.989, 0.884, 20.408], [3.973, 8.928, 22.574], [7.305, -0.6, 18.575], [3.98, 5.117, 24.093], [7.438, 3.399, 20.394], [9.227, -0.462, 22.285], [2.38, 1.792, 15.314], [2.238, 3.326, 18.426], [9.267, 3.436, 18.651], [3.974, -0.129, 24.096], [10.95, 6.178, 20.272], [2.222, -0.461, 22.286], [5.722, 2.268, 22.081], [7.474, 8.929, 22.573], [9.018, 0.945, 17.943], [7.476, 5.118, 24.092], [7.489, 6.147, 20.144], [9.23, 2.262, 22.083], [9.227, 4.791, 22.281], [11.154, -0.6, 18.631], [5.712, 2.049, 19.974], [5.723, 1.017, 23.665], [5.728, 6.264, 23.671], [10.975, 5.116, 24.097], [10.976, 3.677, 22.569], [11.069, 3.426, 20.432], [2.226, 6.263, 23.676], [11.16, -0.533, 16.581], [7.477, 7.56, 24.045], [2.334, 8.627, 18.474], [5.726, 7.516, 22.089], [7.472, -0.129, 24.094], [2.224, 7.238, 19.988], [9.956, 9.513, 14.309], [9.693, 1.543, 15.287], [5.558, 1.736, 15.728], [10.872, 4.19, 16.647], [2.592, 7.497, 15.909], [7.751, 4.157, 16.629], [9.269, 2.928, 16.691], [9.128, -0.227, 16.176], [9.372, 6.7, 15.718], [9.273, 8.821, 18.394], [3.755, 4.546, 16.545], [9.27, 5.949, 18.396], [5.848, 5.66, 15.134], [2.199, 3.379, 16.414], [7.329, -0.752, 16.553], [11.428, 0.601, 14.9]]}, "run_times": ["melt and quench of 2 cells with the learned potential PET-MAD, 64 runs (160 atoms): 2,066 to 4,854 s each on 4 vCPUs (AMD EPYC, Intel Xeon).", "r²SCAN relaxation, 127 runs (160 atoms): 124 to 1,353 s each on 16 vCPUs (AMD EPYC, Intel Xeon).", "HSE06 single point, 4 runs (160 atoms): 469 to 1,361 s each on 16 vCPUs (AMD EPYC, Intel Xeon)."]}